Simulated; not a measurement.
{"formula": "Au2MnSn", "space_group": "P4/mmm", "property": "orbital make-up of the electronic states", "method": {"name": "r²SCAN, with Löwdin's projections of the states", "program": "our DFT code", "known_error": "In our tests on 61 crystals, our DFT code and VASP agreed within 0.05 eV on a centre and 1 point on a share nine times in ten, but another choice of orbitals often changes a share by 10 to 60% of itself, and typically moves a centre by 0.1 eV, or by 0.3 for an early metal's d and 0.7 for a metal's p."}, "notes": ["Our DFT code projects the states on free atoms' orbitals, made orthogonal by Löwdin's method, and our own script averages over energy, so counts and shares are approximate.", "A shell's centre is the mean energy of the middle 80% of its filled states, over all its element's atoms, and its marks are the means around their 10% and 90% points. Its count includes its share of the bonds, so a formally empty shell has one too.", "Energies are from the Fermi level, and states are counted down to −12 eV, or −17 for Sn 5s and Sn 5p. A shell may have gaps between its marks, so its centre is a mean and needn't be a level. Weight in a distant band can pull a mark far out, and the centre too.", "Densities of states are of both spins, and are converged to about 5%, except beside narrow peaks and in dips. Those at the Fermi level are averaged over about 0.1 eV, so beside a steep edge they take in its tail.", "The rest of the states lies in shells that aren't named, such as most elements' outer s, or in no orbital, as between the atoms. Most metals' empty p shells aren't projected on, so their neighbours' counts and shares take in part of that weight.", "These states are calculated without spin–orbit coupling, which would split Au 5d and Sn 5p.", "The remaining notes are on the crystal's structure and ground state.", "r²SCAN can give a metal moments that are too large, or that the real one lacks, and can choose the wrong order."], "structure": {"cell": {"a": 3.501, "c": 6.159}, "sites": [["Au", "2g", 0, 0, 0.2256], ["Mn", "1c", 0.5, 0.5, 0], ["Sn", "1d", 0.5, 0.5, 0.5]], "relaxed_in": "r²SCAN", "starting_structure": "a calculated one from the Alexandria database"}, "values": {"filled_shells": {"Au 5d": {"electrons_per_atom": 9.7, "centre_eV": -5.07, "lower_mark_eV": -6.4, "upper_mark_eV": -3.4}, "Mn 3d": {"electrons_per_atom": 5.5, "centre_eV": -3.67, "lower_mark_eV": -5.7, "upper_mark_eV": -2.1}, "Sn 5s": {"electrons_per_atom": 1.7, "centre_eV": -7.03, "lower_mark_eV": -10.3, "upper_mark_eV": -1.5}, "Sn 5p": {"electrons_per_atom": 2.8, "centre_eV": -3.96, "lower_mark_eV": -7.8, "upper_mark_eV": -0.7}}, "states_at_the_fermi_level_per_eV_per_atom": 0.29, "mean_states_per_eV_per_atom_in_ranges_from_the_fermi_level": {"−1.5 to 0 eV": 0.33, "−0.3 to 0 eV": 0.31, "0 to 0.3 eV": 0.29, "0 to 1.5 eV": 0.57}, "shares_at_the_fermi_level_percent": {"Sn 5p": 28, "Mn 3d": 22, "Au 5d": 10, "Sn 5s": 7, "the rest": 33}, "states_at_the_fermi_level_per_eV_per_atom_of_its_element": {"Au 5d": 0.056, "Mn 3d": 0.26, "Sn 5s": 0.078, "Sn 5p": 0.33}}, "ground_state": {"method": "r²SCAN", "program": "our DFT code", "energy_above_hull_meV_per_atom": 98, "magnetic_order": "ferromagnetic"}, "notes_on_the_results": {"notes": ["Within 1.5 eV of the Fermi level the density of states, per eV and atom and averaged over about 0.1 eV, is highest (1.22) at +1.40 eV. Within 1.5 eV of the Fermi level it is lowest (0.29) at +0.10 eV."]}, "run_times": {"this_property": ["Our DFT code, r²SCAN single point with density of states (4 atoms, 600 k-points, 3,971-point k-mesh for the density of states, spin-polarised): 58 s on 4 vCPUs (AMD EPYC)."]}}